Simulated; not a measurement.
{"material": "P4₂/mnm TiO₂(100) on P4₂/mnm RuO₂(100)", "what": "A dielectric film's permittivity, and the inverse capacitance of its ideal interface, calculated in r²SCAN+rVV10", "check_against_measurements": "The interface capacitance from this method failed its check against measurements, so it is only an ideal, abrupt interface's and shouldn't be taken for a real device's. On six measured capacitors it did worse than guessing, being about 60 m²/F too low for two of amorphous Al₂O₃, for which sapphire stood in, and from 7 too low to 9 too high for the others. The permittivities were far better than guessing, but also missed the bars that were set beforehand: the static one through a few crystals with soft modes, and the electronic one narrowly.", "cell": {"method": "Both lattices are from r²SCAN+rVV10 in VASP, and the electrode is strained to fit the film. This is the pair's smallest fit, whose faces needn't be those that would grow. The learned potential PET-MAD, with D3's dispersion, relaxed 32 placings and chose the endings and how the two lie. r²SCAN+rVV10 in our DFT code then relaxed the stack to 0.01 eV/Å, within any symmetry that it nearly had, and with the electrode's last 3 Å held where that potential left it. The DFT runs have no spin. It wasn't searched for unstable modes, and nothing tests whether the two would react.", "film": {"bulk_lattice_lengths_A": [4.587, 4.587, 2.957], "atoms": 30, "thickness_between_outer_atoms_A": 22.5, "plane_at_the_interface_before_relaxing": "1 O"}, "electrode": {"bulk_lattice_lengths_A": [4.469, 4.469, 3.11], "atoms": 18, "thickness_between_outer_atoms_A": 13.3, "plane_at_the_interface_before_relaxing": "1 O", "strain_in_the_plane": "+2.7% and −4.9%"}, "shortest_distance_across": "1.98 Å, from the electrode's O to the film's Ti"}, "definitions": "The permittivity is along the film's normal. For a film of thickness t, 1/C per area is t/(ε ε₀) plus this one interface's inverse capacitance, and a capacitor's other interface adds its own. t counts from where the film would begin if all its atoms had the density of its middle, and each Å by which that plane is moved into the film adds 11.29/ε m²/F. A negative value only means that the film acts thinner than t. The added oxide thickness is the same quantity in Å of SiO₂. The electrode's imperfect screening is included. A small part of that, the Fermi level's rise within its bands, was worked out from its levels outside the program. Here t counts from 0.23 Å above the electrode's highest atom. Our DFT code's own output counts t from the input's dielectric_boundary, midway between the two sides, and lacks that small part, so it prints another value.", "with_relaxed_ions": {"method": "r²SCAN+rVV10, on 9×6 k-points with 0.15 eV of Gaussian smearing. A charged sheet over the film draws in 3×10¹² electrons per cm², and the values come from a straight line through the potential's change in the film. The ions relax in its field, at 0 K, with the film free along its normal and in shear but clamped in its plane. Constant forces cancel those that the first relaxation left.", "program": "Our DFT code (PAW, 500 eV)", "known_error": "The permittivity was a median of 4% from measurements at room temperature, on 39 crystals, but four of the five measured above 30 came out 18 to 110% too high. The inverse capacitance failed its check, and in trials on about 40 stacks a thicker film, a tighter relaxation or an electrode's finer k-mesh moved it by up to 0.8 m²/F, but for one that then fell into another structure. Along one direction, this crystal's permittivity was 110% too high in a stack and 230% in the bulk.", "warnings": ["Some of these results are doubtful; see the notes after them."], "why_null": "The film is too thin or uneven for one permittivity, which varies by 15% in its middle.", "errors_from_the_lines_bend_and_any_leak_alone": {"permittivity": 40.0, "inverse_capacitance_m2_per_F": 0.08}, "static_permittivity": null, "inverse_interface_capacitance_m2_per_F": 0.8, "added_oxide_thickness_A": 0.3, "notes_on_the_results": {"warnings": ["The gate stack's results may be inaccurate because the permittivity varies by 15.0% near the middle of the film. Use a thicker film of one material.", "So high a permittivity rests on a soft mode, and is very sensitive to the lattice and the temperature."]}}, "with_frozen_ions": {"method": "r²SCAN+rVV10, on 9×6 k-points with 0.15 eV of Gaussian smearing. A charged sheet over the film draws in 3×10¹² electrons per cm², and the values come from a straight line through the potential's change in the film. The ions are frozen.", "program": "Our DFT code (PAW, 500 eV)", "known_error": "The permittivity was 5% too high on average, against 36 measured crystals. This inverse capacitance wasn't compared with measurements. A k-mesh twice as fine moved it by up to 0.3 m²/F on ten electrodes. VASP repeated it within 0.5 on five of the six stacks that had a value in both codes.", "errors_from_the_lines_bend_and_any_leak_alone": {"permittivity": 0.04, "inverse_capacitance_m2_per_F": 0.1}, "electronic_permittivity": 6.59, "inverse_interface_capacitance_m2_per_F": 0.3, "added_oxide_thickness_A": 0.1}, "bulk_crystal": {"method": "The dielectric response of the film's bulk crystal in r²SCAN+rVV10, along the film's normal, at 0 K and in a fixed cell", "program": "our DFT code", "known_error": "Against measurements, the electronic value was 5% too high on average (41 crystals). The static one was a median of 5% off (43), but up to 60% too high where a mode is soft, and over three times too high in rutile.", "warnings": ["Some of these results are doubtful; see the notes after them."], "pressure_at_this_lattice_GPa": -1.0, "static_permittivity": 311.0, "electronic_permittivity": 6.61, "notes_on_the_results": {"warnings": ["The static dielectric tensor may be off by 0.2% because a polar mode is soft. Rerun with .accuracy('high') and without any SCF tolerance, then compare the two tensors."]}}, "structure": {"about": "As relaxed above. The first 30 atoms are the film's.", "cell_in_the_plane_A": [[2.957, 0.0], [0.0, 4.587]], "symbols": "O Ti O O Ti O O Ti O O Ti O O Ti O O Ti O O Ti O O Ti O O Ti O O Ti O O Ru O O Ru O O Ru O O Ru O O Ru O O Ru O", "positions_A": "2.96 1.69 42.20; 1.48 2.19 41.23; 0.00 3.39 40.44; 1.48 1.00 39.84; 2.96 4.53 38.99; 1.48 3.72 38.09; 0.00 1.44 37.56; 1.48 2.26 36.66; 0.00 3.23 35.78; 1.48 0.93 35.27; 0.00 -0.02 34.39; 1.48 3.71 33.49; 0.00 1.41 32.99; 1.48 2.28 32.09; 0.00 3.20 31.19; 1.48 0.90 30.70; 0.00 -0.01 29.80; 1.48 3.70 28.91; 0.00 1.40 28.41; 1.48 2.29 27.51; 0.00 3.19 26.62; 1.48 0.90 26.12; 0.00 0.00 25.23; 1.48 3.69 24.33; 0.00 1.40 23.84; 1.48 2.29 22.94; 0.00 3.18 22.04; 1.48 0.90 21.54; 2.96 0.01 20.66; 1.48 3.73 19.73; 1.48 4.08 6.00; 0.00 4.55 7.06; 1.48 0.94 7.96; 0.00 3.19 8.34; 1.48 2.32 9.31; 0.00 1.42 10.23; 1.48 3.71 10.65; 0.00 0.02 11.58; 1.48 0.93 12.49; 0.00 3.22 12.92; 1.48 2.31 13.84; 0.00 1.41 14.75; 1.48 3.71 15.18; 0.00 0.02 16.11; 1.48 0.93 17.02; 0.00 3.22 17.45; 1.48 2.30 18.34; 0.00 1.42 19.28"}, "run_times": ["structure search with the learned potential PET-MAD and D3 (48 atoms): 103 s on 16 vCPUs (AMD EPYC).", "r²SCAN+rVV10 relaxation of the stack in our DFT code (48 atoms): 145 s on 16 vCPUs (AMD EPYC).", "r²SCAN+rVV10 gating of the stack with frozen ions in our DFT code (48 atoms): 122 s on 16 vCPUs (AMD EPYC).", "r²SCAN+rVV10 gating of the stack with relaxed ions in our DFT code (48 atoms): 665 s on 16 vCPUs (AMD EPYC).", "r²SCAN+rVV10 dielectric response of the bulk crystal in our DFT code (6 atoms): 30 s on 16 vCPUs (Intel Xeon)."]}